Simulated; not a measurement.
{"formula": "CdGeP2", "space_group": "I-42d", "property": "Pockels effect", "method": {"name": "r²SCAN perturbation theory for χ⁽²⁾, the Raman tensors, the Born charges and the vibrations at Γ, in a clamped cell at 0 K and at low optical frequency", "program": "The DFT code, with our own scripts for combining those by Veithen, Gonze and Ghosez's formula", "known_error": "The error of these figures isn't known, since our tests against measurement counted no such run."}, "notes": ["The remaining notes are on the crystal's structure and ground state.", "The gap in r²SCAN is typically 20 to 30% too narrow, by our tests."], "caution": "Some of these results are doubtful; see the notes after them.", "values": {"largest_r_pm_per_V": null, "largest_n3r_pm_per_V": null, "largest_n3r_over_the_permittivity_along_the_field_pm_per_V": null}, "structure": {"cell": {"a": 5.76, "c": 10.828}, "sites": [["Cd", "4a", 0, 0, 0], ["Ge", "4b", 0, 0, 0.5], ["P", "8d", 0.2834, 0.25, 0.125]], "relaxed_in": "r²SCAN", "starting_structure": "a measured one from the Crystallography Open Database"}, "ground_state": {"method": "r²SCAN", "program": "dft", "energy_above_hull_meV_per_atom": 0, "magnetic_order": "none"}, "notes_on_the_results": {"notes": ["This run failed a check, so its figures are only in these notes, as calculated, and aren't given as values. The program's own bound on the numerical error of its third-order response, in r²SCAN, stayed over a quarter of the largest entry on the meshes that were tried.", "The electrons' response keeps r²SCAN's own gap, which is about 1.2 eV on its k-mesh, though a mesh can miss the band edges. The cell is clamped, as above its acoustic resonances, so the part that a piezoelectric strain adds is left out.", "r in pm/V, with its electrons' and its ions' parts in brackets, and x, y and z along a, b and c: r₆₃ = −4.08 (−4.38, +0.31), r₄₁ = −4.00 (−4.34, +0.34), and symmetry gives the rest.", "The largest coefficient for any polarisation of the light and direction of the field is 4.65 pm/V, for light polarised at θ = 55° from z and φ = 45° from x, and a field at θ = 54° from z and φ = 45° from x. The clamped permittivity along that field is 13.2.", "Of that coefficient, taken as positive, the electrons give +5.03 pm/V and the ions −0.38. The ions' largest parts come from the vibrations at 120 cm⁻¹ (−0.16 pm/V, with its kinetic energy 52% on Ge, 32% on Cd and 16% on P), 370 cm⁻¹ (−0.14 pm/V, with 78% on P and 22% on Ge) and 283 cm⁻¹ (+0.11 pm/V, with 86% on P and 14% on Cd).", "The electrons' refractive index n at low frequency is 3.293 for light polarised across c and 3.307 along it. A field E changes the refractive index n by −n³rE/2.", "The product n³r reaches 167 pm/V, for about the same light and field as r.", "The ratio of n³r to the clamped permittivity along the field reaches 12.6 pm/V, for about the same light and field as r.", "The k-points, the basis and the real-space grids leave an error of up to about 58% of the largest entry of χ⁽²⁾ or of the Raman tensors. That is the program's own bound, whose part from the k-points was 2 to 25 times the true error in our tests."]}, "run_times": {"this_property": ["r²SCAN DFPT Raman tensors and χ⁽²⁾ with their ground state, 2 runs (8 atoms, 8×8×8 k-mesh for the field's response in a reduced basis): 7.7 min (6×6×6 k-mesh) and 16 min (4×4×4 k-mesh) on 16 vCPUs (AMD EPYC).", "r²SCAN DFPT Γ-point phonons, permittivity and Born charges with their ground state (8 atoms, 147 k-points, 256-point k-mesh for the field's response in a reduced basis): 2.2 min on 16 vCPUs (AMD EPYC).", "r²SCAN DFPT permittivity and Born charges with their ground state (8 atoms, 600 k-points, 1,152-point k-mesh for the field's response in a reduced basis): 15 min on 16 vCPUs (Intel Xeon).", "Together these used 11 vCPU-hours."]}}